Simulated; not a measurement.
{"formula": "CuMnO3F", "space_group": "Imma", "property": "surface energy and work function", "of": {"face": "(0 3 1)", "termination": "half a plane of Cu, with 2 O at 0.16 Å beneath it as cut"}, "method": {"name": "r²SCAN on a slab", "program": "dft"}, "notes": ["The cut leaves half of one plane on each side, and a face that ends in a whole plane can have very different values.", "The cut breaks 13.5 Mn–O (1.88 to 1.89 Å), 6.7 Cu–O (1.85 to 1.86 Å) and 3.4 Cu–F (2.13 Å) bonds per nm², for the two new faces together.", "The slab is bare and stoichiometric. A learned potential (PET-OMat) chose its cut and starting positions, from which r²SCAN relaxed it.", "The remaining notes are on the crystal's structure and ground state.", "r²SCAN binds monovalent Cu in oxides too weakly against divalent Cu and the metal, by about 0.1 eV for each Cu atom in our test against measurement. So it makes Cu₂O unstable against CuO and Cu, though the real one is stable.", "Without a U, r²SCAN can turn an insulating oxide or halide with moments into a metal.", "r²SCAN can give a metal moments that are too large, or that the real one lacks, and can choose the wrong order."], "caution": "Some of these results are doubtful; see the notes after them.", "values": {"surface_energy_J_per_m2": null, "work_function_eV": null}, "structure": {"cell": {"a": 5.851, "b": 6.043, "c": 6.445}, "sites": [["Cu", "4c", 0.25, 0.25, 0.25], ["Mn", "4e", 0, 0.25, 0.7233], ["O", "4e", 0, 0.25, 0.4291], ["O", "8g", 0.25, 0.5555, 0.25], ["F", "4e", 0, 0.25, 0.01]], "relaxed_in": "r²SCAN", "starting_structure": "a calculated one, made by putting other elements into a structure from the Materials Project or the Crystallography Open Database and relaxing it with the learned potential PET-OMat", "slab": {"atoms": 72, "thickness_A": 11.5, "surface_cell": {"a": 5.85, "b": 10.55, "gamma": 106.1}}}, "ground_state": {"method": "r²SCAN", "program": "dft", "energy_above_hull_meV_per_atom": 105, "magnetic_order": "antiferromagnetic"}, "notes_on_the_results": {"notes": ["The slab, or the cell that it's set against, may not have kept the crystal's state of spins and orbitals. So its figures are unreliable, and none is given as a value.", "In r²SCAN+U (U = 1.7 eV on Mn) the crystal is a metal. Here it's relaxed and cut without the U, which our slabs keep only for closed shells, or for magnets with a clear gap. The slab's d or f electrons may still have settled in other orbitals than the crystal's, which isn't checked directly."], "on_the_method": {"known_error": "None applies, since it gives no value."}}, "run_times": {"this_property": ["The learned potential PET-OMat, first guess at the structure, which DFT may not use (24 atoms): 10 s on 4 vCPUs (Intel Xeon).", "The learned potential PET-OMat, screening and relaxations of candidate slabs, 4 runs: from 96 s (at most 96 atoms, 1 face) to 3.3 min (at most 96 atoms, 9 faces) on 16 vCPUs (AMD EPYC), summing to 9.6 min.", "r²SCAN relaxation in a fixed cell, 4 runs (spin-polarised, cell with vacuum): from 4.7 min (48 atoms, 49 k-points, 7 steps) to 33 min (72 atoms, 28 k-points, 19 steps) on 16 vCPUs (Intel Xeon), summing to 78 min.", "r²SCAN single point, 8 runs (spin-polarised): from 2.5 min (24 atoms, 968 k-points) to 17 min (96 atoms, 70 k-points, cell with vacuum) on 16 vCPUs, summing to 62 min.", "Together these used 40 vCPU-hours.", "These runs were for 4 cuts of its faces together."]}}